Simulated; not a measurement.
{"formula": "Fe4CoIr5", "space_group": "Pmmm", "property": "electric field gradients and quadrupole couplings", "method": {"name": "r²SCAN", "program": "dft", "known_error": "These runs use the DFT code's usual PAW data, as the ground state did."}, "notes": ["The gradients are for atoms at rest. Vzz is the tensor's principal value of largest size. A coupling is the size of eQVzz/h, for the isotope's tabulated quadrupole moment Q (Stone, IAEA, INDC(NDS)-0833, 2021). A site's number counts its element's sites in the structure's order.", "Spin–orbit coupling is left out, which can move the gradients at and beside Ir. In our tests it moved some heavy elements' by next to nothing, and Bi's in Bi₂Se₃ by over half.", "The gradients are those of the magnetic state, whose order, uneven filling of the orbitals or slight distortion can give a site a gradient or an asymmetry that the structure's symmetry forbids. Where it makes a site's atoms differ, the largest is given. An NQR line leaves out the hyperfine field of that order, which would split it.", "The remaining notes are on the crystal's structure and ground state.", "r²SCAN puts the magnetic metals Cr, Fe and Co too low in energy beside many of their compounds, so one that has been made can seem unstable, most of all where that element is among its competing phases.", "r²SCAN can give a metal moments that are too large, or that the real one lacks, and can choose the wrong order."], "caution": "Some of these results are doubtful; see the notes after them.", "structure": {"cell": {"a": 2.786, "b": 3.421, "c": 13.89}, "sites": [["Fe", "2q", 0, 0, 0.1944], ["Fe", "2q", 0, 0, 0.3982], ["Co", "1a", 0, 0, 0], ["Ir", "1h", 0.5, 0.5, 0.5], ["Ir", "2t", 0.5, 0.5, 0.0983], ["Ir", "2t", 0.5, 0.5, 0.2985]], "relaxed_in": "r²SCAN", "starting_structure": "a calculated one from the Alexandria database"}, "values": {"sites": {"Fe1": {"Vzz_1e21_V_per_m2": -1.56, "asymmetry": 0.99}, "Fe2": {"Vzz_1e21_V_per_m2": -1.74, "asymmetry": 0.38}, "Co": {"Vzz_1e21_V_per_m2": -10.6, "asymmetry": 0.29, "isotope": "59Co", "quadrupole_coupling_size_MHz": 107, "highest_NQR_line_MHz": 22.8}, "Ir1": {"Vzz_1e21_V_per_m2": 12.1, "asymmetry": 0.48, "Vzz_axis": "along b", "isotope": "191Ir", "quadrupole_coupling_size_MHz": 239, "highest_NQR_line_MHz": 124}, "Ir2": {"Vzz_1e21_V_per_m2": 11.6, "asymmetry": 0.03, "Vzz_axis": "along b", "isotope": "191Ir", "quadrupole_coupling_size_MHz": 230, "highest_NQR_line_MHz": 115}, "Ir3": {"Vzz_1e21_V_per_m2": 12.5, "asymmetry": 0.41, "Vzz_axis": "along b", "isotope": "191Ir", "quadrupole_coupling_size_MHz": 247, "highest_NQR_line_MHz": 127}}}, "ground_state": {"method": "r²SCAN", "program": "dft", "energy_above_hull_meV_per_atom": 28, "magnetic_order": "antiferromagnetic"}, "notes_on_the_results": {"notes": ["By Löwdin's projections in the DFT code, Ir1's d orbitals hold 8.12 electrons, and dxy + dx²−y² − (dxz + dyz)/2 − dz² is −0.10, with z along the axis of Vzz; Ir2's d orbitals hold 8.10 electrons, and dxy + dx²−y² − (dxz + dyz)/2 − dz² is −0.08, with z along the axis of Vzz; Ir3's d orbitals hold 8.11 electrons, and dxy + dx²−y² − (dxz + dyz)/2 − dz² is −0.10, with z along the axis of Vzz. These counts move charge from anions to cations, so they compare only between sites with like neighbours, and to about 0.03 electron. A positive imbalance makes Vzz more positive, but uneven p orbitals, which aren't counted, often outweigh it.", "The gradient at Ir1, Ir2 and Ir3 is less sure than the known error says.", "At Fe1, Fe2 and Co, a coarser mesh of k-points may change the gradient by up to a quarter, or by 0.04 × 10²¹ V/m² where it is small.", "Where the asymmetry is near 1, Vzz's sign and axis say little.", "The remaining notes are on the crystal's structure and ground state.", "The crystal's relaxation began in space group P4/mmm with 10 atoms in the primitive cell, and didn't keep that symmetry."]}, "run_times": {"this_property": ["r²SCAN single point with electric field gradients (20 atoms, 756 k-points, spin-polarised): 6.1 min on 16 vCPUs (Intel Xeon).", "r²SCAN single point with electric field gradients on a coarser k-mesh as a check (20 atoms, 360 k-points, spin-polarised): 3.1 min on 16 vCPUs (Intel Xeon).", "r²SCAN single point (20 atoms, 360 k-points, spin-polarised): 3.2 min on 16 vCPUs (Intel Xeon).", "Together these used 3.3 vCPU-hours."]}}